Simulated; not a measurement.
{"formula": "ZrO(SeO4)", "space_group": "C2/c", "property": "large polarons", "method": {"name": "r²SCAN, by Fröhlich's model and Feynman's solution of it, from the band masses, the Born charges and the vibrations at Γ", "program": "dft", "known_error": "In our tests on six simple semiconductors and halides, the electrons' coupling lay within 20% of the value that follows from measurements in five (listed by Devreese, arXiv:cond-mat/0004497) and was half of it in CuCl (whose measured phonon we took from memory), and holes, edges of d or f bands and compounds of Pb, Bi or Po weren't tested."}, "notes": ["Spin–orbit coupling is left out. Where an edge is made of the levels of Se, other than s levels, it can change that carrier's mass severalfold, and the other values change with the mass.", "Masses are in electron masses, at the polar phonons' energy from each band edge, and α is the Fröhlich coupling. The model leaves out short-range forces, which can trap a carrier whatever its α.", "Here k is in the reciprocal vectors of the cell that is given.", "The remaining notes are on the crystal's structure and ground state.", "The gap in r²SCAN is typically 20 to 30% too narrow, by our tests."], "values": {"electron_frohlich_coupling": 4.19, "electron_polaron_binding_meV": 248, "electron_polaron_mass_m_e": 2.9, "hole_frohlich_coupling": null, "hole_polaron_binding_meV": null, "hole_polaron_mass_m_e": null, "mean_longitudinal_polar_phonon_meV": 54}, "structure": {"cell": {"a": 7.976, "b": 7.741, "c": 7.705, "beta": 119.19}, "sites": [["Zr", "4a", 0, 0, 0], ["Se", "4e", 0, 0.3872, 0.25], ["O", "4e", 0, 0.9394, 0.25], ["O", "8f", -0.0093, 0.2697, 0.067], ["O", "8f", 0.1888, 0.5109, 0.3402]], "relaxed_in": "r²SCAN", "starting_structure": "a calculated one from the Alexandria database"}, "ground_state": {"method": "r²SCAN", "program": "dft", "energy_above_hull_meV_per_atom": 65, "magnetic_order": "none"}, "notes_on_the_results": {"notes": ["ε∞ is 3.43 and ε₀ is too large to be sure of, and 1/ε∞ − 1/ε₀, as a mean over directions, is 0.264. The longitudinal polar modes that screen most lie between 14 and 121 meV. One mean stands for them only roughly.", "Electrons, at the zone-boundary point k = (0, 1, 0): the conductivity mass is 0.86, and α uses ⟨√m⟩² = 0.93. Summed over the polar modes, α is 4.19, and with a mean phonon of 56 meV the length √(ħ/2mω) is 8.6 Å. The polaron is bound by 248 meV, and its mass is 2.9. With the band's anisotropy, the coupling adds to the polaron's mass, to first order, as α = 5.08 would in a round band. By direction and band, the masses run from about 0.45 to 2.4 or more, so one mass stands for them only roughly. Another valley at Γ, 0.11 eV further from the gap, is left out.", "Holes, at the zone-boundary point k = (0.5, 0.5, 0): by our interpolation, one of their bands is flat, or curves the other way, in some direction, so no mass is given, and the model isn't applied.", "Each band within 0.12 eV of an edge is calculated out to 0.4 Å⁻¹ from it, and interpolated smoothly between the calculated directions. The conductivity mass is from the carriers' mean squared speed in those bands, by Boltzmann's weights. Their kT is set to two fifths of the phonons' energy, so that a parabolic band's current would be carried at that energy.", "For the coupling and the range of masses, a band is taken as a parabola in each direction, which understates α and the polaron's mass where it flattens further out. Where it doesn't reach the phonons' energy, the parabola is fitted where it comes nearest to that, and is rough. In the coupling, a split-off band counts by its Boltzmann factor at 300 K, or is left out if it's over 0.04 eV away and flat in some direction. A polaron's mass is the conductivity mass times the factor that Feynman's whole solution gives for the ellipsoid that best fits its band."]}, "run_times": {"this_property": ["r²SCAN DFPT Γ-point phonons, permittivity and Born charges with their ground state (14 atoms, 45 k-points, 96-point k-mesh for the field's response in a reduced basis): 9.7 min on 16 vCPUs (AMD EPYC).", "r²SCAN single point with band energies, 2 runs (14 atoms, 45 k-points): 9 s (bands at 105 k-points) and 16 s (bands at 189 k-points) on 16 vCPUs.", "r²SCAN single point with band energies, 4 runs (14 atoms, 45 k-points): from 10 s (bands at 5 k-points) to 18 s (bands at 34 k-points) on 4 vCPUs (Intel Xeon), summing to 56 s.", "Together these used 2.8 vCPU-hours."]}}